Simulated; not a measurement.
{"formula": "CuAl2AsSe2", "space_group": "I-4m2", "property": "effective masses", "method": {"name": "r²SCAN without spin–orbit coupling or phonons, as the bare bands' conductivity masses, averaged over each edge's carriers at 300 K", "program": "The DFT code and BoltzTraP2 26.3.1", "known_error": "In our tests against HSE06 with spin–orbit coupling, r²SCAN's mean masses were 8% off for the electrons of 12 semiconductors and 13% off for the holes of nine, which were mostly too light."}, "notes": ["A carrier's mass is the harmonic mean over directions.", "The distance to the next band is the least at one k-point, among the states within 0.1 eV of the edge.", "Spin–orbit coupling splits a degenerate valence top, and can make the holes' density-of-states mass lighter.", "The remaining notes are on the crystal's structure and ground state.", "r²SCAN puts Cu's and Ag's filled d levels too high, so such a compound's gap is typically 0.6 to 1.1 eV too narrow, and can close."], "values": {"electron_mass_mₑ": 0.24, "electron_masses_by_direction_mₑ": {"in the ab plane": 0.2, "along c": 0.39}, "electron_density_of_states_mass_mₑ": 0.23, "effective_density_of_conduction_states_at_300_K_per_cm3": 2.8e+18, "conduction_bottom_at": "Γ", "distance_to_the_next_conduction_band_eV": 0.88, "hole_mass_mₑ": 0.89, "hole_masses_by_direction_mₑ": {"in the ab plane": 0.76, "along c": 1.3}, "hole_density_of_states_mass_mₑ": 2.0, "effective_density_of_valence_states_at_300_K_per_cm3": 7e+19, "valence_top_at": "Γ", "distance_to_the_next_valence_band_eV": 0.0}, "structure": {"cell": {"a": 3.954, "c": 16.908}, "sites": [["Cu", "2a", 0, 0, 0], ["Al", "4e", 0, 0, 0.3344], ["As", "2c", 0, 0.5, 0.25], ["Se", "4f", 0, 0.5, 0.5819]], "relaxed_in": "r²SCAN", "starting_structure": "a calculated one, made by putting other elements into a structure from the Materials Project or the Crystallography Open Database and relaxing it with the learned potential PET-OMat"}, "ground_state": {"method": "r²SCAN", "program": "dft", "energy_above_hull_meV_per_atom": 13, "magnetic_order": "none"}, "notes_on_the_results": {"notes": ["Two bands meet at the valence top."]}, "run_times": {"this_property": ["r²SCAN single point with band energies, 4 runs (6 atoms, 64 k-points): from 6 s (bands at 60 k-points) to 17 s (bands at 252 k-points) on 4 vCPUs (AMD EPYC), summing to 45 s.", "r²SCAN single point with band energies, 2 runs (6 atoms, 64 k-points, bands at 320 k-points): 6 to 16 s each on 16 vCPUs.", "BoltzTraP2, band interpolation and Boltzmann transport (6 atoms, 4 bands, 610 irreducible k-points): 23 s on 4 vCPUs (Intel Xeon).", "Together these used 10 vCPU-minutes."]}}